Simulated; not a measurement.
{"formula": "Nb2Ru3Ge2", "space_group": "R3m", "property": "elastic stiffness", "method": {"name": "r²SCAN, from the stresses under strains of about 1% with the atoms relaxed, at 0 K", "program": "dft", "known_error": "In our tests of r²SCAN on semiconductors and insulators without moments, the bulk modulus was typically 6% from the measured one (167 crystals), and the shear modulus 4%, mostly too high (57)."}, "notes": ["The constants are the independent ones, in Voigt's notation, with x along a and y in the plane of a and b.", "The first three moduli are a polycrystal's, as Hill's means of Reuss's and Voigt's bounds, and they give the sound speeds and the Debye temperature. The hydrostatic bulk modulus is a single crystal's, in the limit of zero pressure. The minimum conductivity is Cahill's estimate of what vibrations alone would carry in the same solid fully disordered, at high temperature, and isn't the crystal's.", "An elastically stable crystal can still have unstable vibrations.", "The remaining notes are on the crystal's structure and ground state.", "In an intermetallic compound, boride, carbide or silicide of a transition metal, the gap in r²SCAN can be too wide as well as too narrow."], "values": {"bulk_modulus_GPa": 224, "shear_modulus_GPa": 94.5, "young_modulus_GPa": 249, "poisson_ratio": 0.31, "elastically_stable": true, "elastic_constants_GPa": {"C11": 366, "C12": 160, "C13": 154, "C33": 345, "C44": 84.7, "C14": -5.4}, "density_g_per_cm3": 9.49, "hydrostatic_bulk_modulus_GPa": 224, "bulk_modulus_bounds_GPa": [224, 224], "shear_modulus_bounds_GPa": [94.0, 95.1], "universal_anisotropy_index": 0.06, "bulk_over_shear_modulus": 2.37, "young_moduli_along_x_y_z_GPa": [269, 269, 255], "linear_compressibilities_along_x_y_z_per_TPa": [1.43, 1.43, 1.62], "longitudinal_sound_speed_km_per_s": 6.07, "transverse_sound_speed_km_per_s": 3.16, "mean_sound_speed_km_per_s": 3.53, "debye_temperature_K": 419, "minimum_lattice_thermal_conductivity_W_per_m_K": 1.1}, "structure": {"cell": {"a": 4.29, "c": 20.887}, "sites": [["Nb", "3a", 0, 0, 0], ["Nb", "3a", 0, 0, 0.4899], ["Ru", "3a", 0, 0, 0.1223], ["Ru", "3a", 0, 0, 0.6185], ["Ru", "3a", 0, 0, 0.8713], ["Ge", "3a", 0, 0, 0.2527], ["Ge", "3a", 0, 0, 0.7411]], "relaxed_in": "r²SCAN", "starting_structure": "a calculated one from the Open Quantum Materials Database"}, "ground_state": {"method": "r²SCAN", "program": "dft", "energy_above_hull_meV_per_atom": 0, "magnetic_order": "none"}, "run_times": {"this_property": ["r²SCAN relaxation in a fixed cell for the elastic constants, 4 runs (7 atoms, 16×16×16 k-mesh, 5 steps): 6.2 to 6.6 min each on 16 vCPUs (AMD EPYC), summing to 25 min."]}}